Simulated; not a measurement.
{"formula": "CsMgI3", "space_group": "P6_3/mmc", "property": "spin–orbit splittings at the band edges", "method": {"name": "r²SCAN with spin–orbit coupling", "program": "dft", "known_error": "In our tests on 11 semiconductors with no atom heavier than tellurium, r²SCAN's split-off energies were typically 5% under the measured ones (in Carrier and Wei, arXiv:cond-mat/0403409), while its gaps are usually too narrow, and its spin splittings have had only one test against measurement (Sakano et al., arXiv:1205.3005)."}, "notes": ["The bands, and so the gap, were made self-consistent with spin–orbit coupling, with no atom moved.", "The crystal has an inversion, which with time reversal keeps every level twofold, so no band's spins are split.", "Coordinates of k are in the reciprocal axes of the conventional cell.", "The remaining notes are on the crystal's structure and ground state.", "The gap of a halide in r²SCAN+rVV10 is typically 25 to 35% too narrow, by our tests."], "caution": "The crystal's structure or ground state is in some doubt; see the notes after the results.", "values": {"r²SCAN_gap_without_the_coupling_eV": 3.68, "r²SCAN_gap_with_the_coupling_eV": 3.59, "valence_top_at": "Γ", "conduction_bottom_at": "near k = (0, 0, 0.29)", "valence_spin_splitting_meV": 0, "valence_spin_splitting_coefficient_α_eV_Å": 0, "conduction_spin_splitting_meV": 0, "conduction_spin_splitting_coefficient_α_eV_Å": 0}, "measured": ["Measured: band gap 4.8 eV (CsNiCl3 type, approximate value)."], "structure": {"cell": {"a": 8.164, "c": 6.942}, "sites": [["Cs", "2c", "1/3", "2/3", 0.25], ["Mg", "2a", 0, 0, 0], ["I", "6h", 0.8347, 0.6694, 0.25]], "relaxed_in": "r²SCAN+rVV10", "starting_structure": "a calculated one from the Materials Project"}, "ground_state": {"method": "r²SCAN+rVV10", "program": "dft", "energy_above_hull_meV_per_atom": 0, "magnetic_order": "none"}, "notes_on_the_results": {"notes": ["Without the coupling, neither edge is a threefold level that lies clear of the other bands, so no split-off energy is given.", "The remaining notes are on the crystal's structure and ground state.", "Learned potentials relaxed some other structures of this formula and put them higher, and DFT didn't calculate them, so one may still be lower."]}, "run_times": {"this_property": ["r²SCAN single point, 2 runs (10 atoms): 9 s (150 k-points) and 10 s (36 k-points) on 4 vCPUs (AMD EPYC).", "r²SCAN single point with band energies, 2 runs (10 atoms, 36 k-points): 10 s (bands at 15 k-points) and 21 s (bands at 41 k-points) on 4 vCPUs (AMD EPYC).", "r²SCAN+SOC single point with band energies (10 atoms, 36 k-points, with a search for the band edges over many further k-points): 13 s on 16 vCPUs (AMD EPYC).", "Together these used 6.8 vCPU-minutes."]}}